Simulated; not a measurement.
{"formula": "MgNi6Zn6", "space_group": "Immm", "property": "plasma frequency and Fermi velocity", "method": {"name": "r²SCAN", "program": "The DFT code and BoltzTraP2 26.3.1", "known_error": "In our tests on 28 metals, its plasma frequencies missed the measured ones by 13% in the median and were mostly too high, most of all in the magnets Fe and FeSn, at 1.7 and 2.6 times the measured."}, "notes": ["BoltzTraP2 interpolated the bands from 4508 irreducible k-points. The sums over the Fermi surface are at 300 K, without spin–orbit coupling. The plasma frequency is Drude's, unscreened. All electrons are taken to have one mean free path λ, which isn't calculated. Correlations that make electrons heavier are left out."], "values": {"plasma_frequency_eV": 4.71, "rms_fermi_velocity_1e5_m_per_s": 4.61, "resistivity_times_mean_free_path_1e-16_ohm_m2": 10.8, "lowest_plasma_frequency_eV": 3.81, "highest_plasma_frequency_eV": 5.88, "resistivity_times_mean_free_path_along_best_axis_1e-16_ohm_m2": 7.47, "resistivity_times_mean_free_path_along_worst_axis_1e-16_ohm_m2": 15.1}, "structure": {"cell": {"a": 4.881, "b": 8.072, "c": 8.433}, "sites": [["Mg", "2a", 0, 0, 0], ["Ni", "4h", 0, 0.2654, 0.5], ["Ni", "8k", 0.25, 0.25, 0.25], ["Zn", "4g", 0, 0.3327, 0], ["Zn", "4i", 0, 0, 0.3458], ["Zn", "4j", 0.5, 0, 0.1878]], "relaxed_in": "r²SCAN", "starting_structure": "a calculated one from the Alexandria database"}, "ground_state": {"method": "r²SCAN", "program": "dft", "energy_above_hull_meV_per_atom": 82, "magnetic_order": "none"}, "notes_on_the_results": {"notes": ["The plasma frequency is 5.88 eV along b, 4.19 along c and 3.81 along a, with a root mean square of 4.71. On their own k-mesh, these sums have 0.51 states per eV and atom at the Fermi level.", "The resistivity times λ is 7.47 × 10⁻¹⁶ Ω m² along b, 12.7 along c and 15.1 along a, with a harmonic mean of 10.8."]}, "run_times": {"this_property": ["r²SCAN single point with band energies, 14 runs (13 atoms, 288 k-points): from 8 s (bands at 89 k-points) to 60 s (bands at 902 k-points) on 16 vCPUs, summing to 8.6 min.", "BoltzTraP2, band interpolation and Boltzmann transport, 4 runs (13 atoms, 8 bands): from 5 s (89 irreducible k-points) to 15 s (1,408 irreducible k-points) on 4 vCPUs (AMD EPYC), summing to 33 s.", "BoltzTraP2, band interpolation and Boltzmann transport (13 atoms, 8 bands, 4,508 irreducible k-points): 75 s on 32 vCPUs (AMD EPYC).", "Together these used 3.0 vCPU-hours."]}}